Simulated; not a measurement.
{"material": "amorphous SiO₂/largely crystalline HfO₂ with an oxide layer of 75% Nd and 25% Dy", "family": "dipole layers between amorphous silica and largely crystalline hafnia", "design": {"dopant": "Dy", "codopant": "Nd", "share": 75}, "added_cations_1e14_per_cm2": {"Dy": 1.81, "Nd": 5.44}, "method": "Learned potentials made this structure. NEP89 quenched the two films, and PET-MAD relaxed them, and then, with every mass set to 25 u, melted the middle of the stack at 5000 K, held it at 3200 K for 4.5 ps, cooled it to 1400 K in 9 ps and then to 100 K, and relaxed it. r²SCAN in our DFT code at 500 eV (PAW, Γ point, dipole correction) then relaxed it for up to 12 steps, towards 0.12 eV/Å. Atoms tagged 0 stayed where the potentials put them, and those tagged 2 moved as one body. The undoped stacks' and crystalline oxides' values were calculated beforehand in our DFT code, with the same PAW files. A threshold shift is the vacuum step of a blank, which is the same stack with a layer of HfO₂, less this stack's. The learned potential is poor for open 4f shells, so it melted Y in place of Dy, and only the DFT relaxation tells the two apart. There Dy is trivalent, with its 4f electrons held in the core, so their levels are left out of the gap. The learned potential is poor for open 4f shells, so it melted La in place of Nd, and only the DFT relaxation tells the two apart. There Nd is trivalent, with its 4f electrons held in the core, so their levels are left out of the gap.", "check_against_measurements": "This method missed its check: for six elements, differences between mean shifts were 0.32 V off, where 0.25 was allowed and predicting no change gives 0.44. That supports a large change's direction, and not its size. The other quantities are unchecked. Measured with Dy alone, in other stacks: about −0.25 V from a 1 nm cap, of which an unknown share reached the interface (Van Elshocht et al., Journal of Vacuum Science and Technology B 27, 209, 2009). No measured shift was compared for Nd.", "limits": "There is no silicon channel, gate metal or fixed charge, and the layer was put at the interface by hand. The potentials have no explicit long-range electrostatics. PET-MAD's energies favour large dipoles more than r²SCAN's do, so it probably exaggerates differences between layers. The slab's free faces can set its gap. The melt's height is fixed by an assumed volume for each oxide, which the added thickness mostly repeats.", "note": "This is one small glass. Its step scatters from glass to glass by 0.6 to 1.2 V, depending on the layer, so only the mean of many is a prediction. A state's shares are as our DFT code divides it among the atoms, and another division would give other shares.", "caution": "Some of these results are doubtful; see the notes after them.", "zero_of_the_shifts": "The blank only adds HfO₂ to HfO₂, which should shift nothing, yet its vacuum step lies 0.26 ± 0.05 V from that of the stack with no layer, for an unknown cause. So the zero of these shifts is unsure by about that much, and those from the blank were mostly more negative than the measured ones.", "threshold_shift_of_all_cells_V": {"mean": -0.584, "standard_error": 0.072, "cells": 128, "mean_from_the_stack_with_no_layer": -0.319}, "r2SCAN": {"vacuum_step_hafnia_less_silica_eV": -1.543, "slab_gap_eV": 3.893, "highest_filled_state_shares": {"O": 0.95, "Si": 0.0, "Hf": 0.01, "Nd": 0.02, "Dy": 0.02}, "lowest_empty_state_shares": {"O": 0.39, "Si": 0.0, "Hf": 0.61, "Nd": 0.0, "Dy": 0.0}, "threshold_shift_V": -0.045, "largest_force_left_eV_per_angstrom": 0.109, "dopants": {"Dy": {"effective_coordination_number": 5.06, "oxygen_bond_angstrom": 2.27, "share_of_its_oxygens_on_Si": 0.54, "share_of_its_oxygens_on_Hf": 0.46}, "Nd": {"effective_coordination_number": 5.37, "oxygen_bond_angstrom": 2.418, "share_of_its_oxygens_on_Si": 0.63, "share_of_its_oxygens_on_Hf": 0.41}}, "Si_O_Si_bridges": 40, "oxygens_on_one_Si": 16, "O_O_bonds": 0}, "structure_from_the_learned_potentials": {"cell_angstrom": [10.5, 10.5, 29.0], "elements": "O Si O O Si O O O O O O O Si Si O O Si Si O O Si O O O O O O Si Si O Si Si O Si Si Si O Si O O O Si Si O O O O O Si Si O O Si Si O O O O O O Si O O O O Si O O O O Si O O O O Hf O O Hf O O O O O O O Hf O O O O O O Hf O O O O Hf O O O Hf Hf O O Hf Hf O O O O O O O O Hf O Hf O Hf Hf O Hf O Hf O Hf O Hf Hf O Hf O O Hf O Hf Hf O O Hf O Hf O O O Nd Dy O Nd O O O O Nd Nd Nd Nd Dy O O O O", "tags": "11101010001001110000010010011111101100010101111100010010000101001011001012222211221111222121212211221211112221111112122212222121211121212221121111111111111111111111", "positions_angstrom": [[1.316, 10.124, 17.777], [3.058, 6.719, 11.166], [9.212, 3.218, 12.435], [10.174, 3.996, 5.063], [6.938, 5.029, 13.538], [6.128, 1.006, 5.541], [5.501, 1.429, 9.934], [4.032, 7.667, 8.164], [0.287, 7.834, 7.379], [8.171, 8.088, 7.728], [8.274, 5.225, 14.508], [9.475, 1.37, 5.454], [5.433, 10.312, 6.435], [3.728, 4.395, 9.404], [9.773, 8.651, 9.729], [7.994, 9.104, 11.653], [9.619, 8.668, 8.128], [2.504, 10.096, 6.696], [2.319, 4.42, 5.441], [2.261, 8.677, 5.894], [0.765, 8.012, 5.834], [6.883, 6.93, 9.806], [1.303, 0.606, 6.324], [10.314, 9.224, 5.223], [6.951, 9.795, 14.091], [5.412, 8.695, 6.117], [7.575, 3.194, 5.365], [2.884, 2.318, 11.584], [7.139, 10.141, 12.558], [5.249, 4.886, 9.791], [5.945, 6.014, 10.76], [8.059, 2.473, 13.31], [10.171, 4.1, 9.678], [4.936, 7.294, 6.86], [4.719, 0.293, 10.749], [1.081, 0.275, 16.237], [6.409, 2.52, 7.667], [6.594, 1.3, 8.728], [6.242, 6.45, 7.307], [2.704, 5.476, 10.143], [8.523, 5.543, 8.287], [9.579, 8.682, 11.367], [10.264, 0.127, 6.108], [8.043, 1.26, 9.396], [6.719, 3.412, 13.397], [2.252, 6.514, 12.538], [0.0, 9.888, 11.954], [6.92, 5.531, 11.968], [9.132, 2.937, 5.771], [0.816, 5.0, 5.695], [6.099, 10.469, 7.918], [4.624, 9.442, 9.903], [6.217, 2.586, 6.042], [9.75, 4.507, 8.16], [1.302, 2.682, 11.626], [9.269, 3.171, 7.375], [0.504, 5.069, 7.293], [4.152, 6.164, 5.983], [0.719, 6.55, 5.131], [10.067, 7.302, 12.058], [3.755, 4.588, 6.214], [5.586, 10.407, 12.078], [2.544, 9.824, 8.289], [3.454, 4.271, 7.778], [3.418, 3.05, 10.201], [7.463, 6.754, 8.3], [3.215, 0.715, 11.192], [7.875, 1.114, 12.381], [3.888, 0.28, 6.294], [4.923, 3.544, 5.715], [3.386, 8.752, 9.167], [9.679, 10.195, 7.57], [1.128, 2.655, 18.567], [2.702, 2.472, 21.917], [10.477, 2.464, 22.112], [4.107, 7.714, 22.407], [2.735, 0.715, 23.868], [7.986, 0.716, 23.869], [2.018, 3.778, 17.008], [6.704, 4.481, 16.777], [10.47, 5.96, 22.116], [7.98, 4.215, 23.883], [3.78, 4.587, 16.455], [6.404, 9.869, 18.744], [8.808, 2.402, 18.226], [1.698, 5.335, 18.229], [9.354, 4.211, 22.408], [2.731, 4.212, 23.878], [0.296, 0.709, 23.927], [9.263, 7.676, 20.275], [2.694, 5.958, 21.92], [3.921, 7.864, 20.27], [7.944, 5.958, 21.922], [8.224, 5.934, 19.682], [7.953, 2.474, 21.922], [10.477, 9.459, 22.108], [6.695, 4.577, 19.548], [1.538, 7.746, 19.323], [1.444, 2.463, 23.5], [7.983, 7.712, 23.873], [8.571, 7.951, 15.961], [5.542, 7.718, 23.937], [5.236, 7.974, 18.57], [10.314, 0.982, 18.674], [8.395, 2.009, 14.811], [9.162, 4.225, 20.31], [4.107, 4.215, 22.407], [6.695, 2.466, 23.504], [5.223, 9.463, 22.116], [2.359, 1.101, 15.738], [8.862, 0.768, 20.26], [3.856, 9.448, 18.146], [0.492, 4.099, 15.894], [3.539, 4.153, 20.216], [3.698, 2.487, 18.04], [0.292, 7.712, 23.932], [5.206, 4.156, 18.002], [5.546, 0.715, 23.93], [9.358, 7.71, 22.404], [5.54, 4.215, 23.936], [8.077, 9.291, 19.782], [4.112, 0.717, 22.404], [2.731, 7.712, 23.875], [6.69, 5.964, 23.508], [5.228, 2.467, 22.114], [7.739, 2.778, 19.832], [5.22, 5.966, 22.121], [2.448, 9.482, 19.67], [2.701, 9.462, 21.919], [2.778, 6.089, 19.718], [7.346, 6.398, 16.063], [5.647, 0.665, 16.276], [1.443, 9.459, 23.5], [1.542, 7.09, 15.387], [7.953, 9.462, 21.92], [2.634, 2.3, 19.846], [0.289, 4.21, 23.934], [9.364, 0.711, 22.402], [6.693, 9.464, 23.502], [3.9, 0.708, 20.155], [9.227, 9.692, 18.217], [1.439, 5.959, 23.504], [6.086, 2.276, 18.804], [4.981, 0.741, 18.091], [3.275, 8.966, 14.087], [0.414, 9.606, 15.329], [3.656, 2.47, 12.971], [4.218, 0.593, 14.316], [9.01, 3.506, 16.298], [10.291, 1.24, 16.592], [8.065, 10.261, 16.021], [5.726, 7.493, 16.668], [4.46, 6.054, 18.573], [5.926, 5.964, 14.392], [6.881, 7.521, 19.574], [3.791, 6.811, 15.095], [9.826, 1.534, 10.726], [0.209, 7.532, 17.156], [0.241, 4.918, 11.783], [1.208, 8.455, 13.602], [4.672, 6.803, 11.418], [1.276, 0.629, 20.128], [8.735, 5.915, 17.702], [2.524, 8.034, 10.341]]}, "structure_after_r2SCAN": {"cell_angstrom": [10.5, 10.5, 29.0], "elements": "O Si O O Si O O O O O O O Si Si O O Si Si O O Si O O O O O O Si Si O Si Si O Si Si Si O Si O O O Si Si O O O O O Si Si O O Si Si O O O O O O Si O O O O Si O O O O Si O O O O Hf O O Hf O O O O O O O Hf O O O O O O Hf O O O O Hf O O O Hf Hf O O Hf Hf O O O O O O O O Hf O Hf O Hf Hf O Hf O Hf O Hf O Hf Hf O Hf O O Hf O Hf Hf O O Hf O Hf O O O Nd Dy O Nd O O O O Nd Nd Nd Nd Dy O O O O", "tags": "11101010001001110000010010011111101100010101111100010010000101001011001012222211221111222121212211221211112221111112122212222121211121212221121111111111111111111111", "positions_angstrom": [[1.132, 10.35, 17.489], [3.002, 6.709, 11.114], [9.115, 3.237, 12.345], [10.174, 3.996, 5.063], [6.826, 5.075, 13.336], [6.128, 1.006, 5.541], [5.467, 1.458, 9.901], [4.032, 7.667, 8.164], [0.287, 7.834, 7.379], [8.171, 8.088, 7.728], [8.141, 5.305, 14.31], [9.475, 1.37, 5.454], [5.433, 10.312, 6.435], [3.692, 4.402, 9.378], [9.77, 8.603, 9.712], [7.881, 9.089, 11.54], [9.619, 8.668, 8.128], [2.504, 10.096, 6.696], [2.319, 4.42, 5.441], [2.261, 8.677, 5.894], [0.765, 8.012, 5.834], [6.816, 7.008, 9.753], [1.303, 0.606, 6.324], [10.314, 9.224, 5.223], [6.898, 9.754, 13.974], [5.412, 8.695, 6.117], [7.575, 3.194, 5.365], [2.813, 2.368, 11.521], [7.061, 10.139, 12.46], [5.21, 4.899, 9.738], [5.888, 6.056, 10.664], [7.898, 2.515, 13.147], [10.16, 4.124, 9.684], [4.936, 7.294, 6.86], [4.659, 0.332, 10.698], [0.887, 0.403, 15.921], [6.409, 2.52, 7.667], [6.594, 1.3, 8.728], [6.242, 6.45, 7.307], [2.656, 5.476, 10.096], [8.523, 5.543, 8.287], [9.473, 8.692, 11.311], [10.264, 0.127, 6.108], [8.038, 1.242, 9.384], [6.573, 3.468, 13.172], [2.201, 6.47, 12.487], [-0.16, 9.956, 11.869], [6.934, 5.559, 11.788], [9.132, 2.937, 5.771], [0.816, 5.0, 5.695], [6.099, 10.469, 7.918], [4.584, 9.459, 9.894], [6.217, 2.586, 6.042], [9.75, 4.507, 8.16], [1.231, 2.712, 11.575], [9.269, 3.171, 7.375], [0.504, 5.069, 7.293], [4.152, 6.164, 5.983], [0.719, 6.55, 5.131], [10.0, 7.332, 12.017], [3.755, 4.588, 6.214], [5.504, 10.452, 12.037], [2.544, 9.824, 8.289], [3.454, 4.271, 7.778], [3.356, 3.044, 10.13], [7.463, 6.754, 8.3], [3.162, 0.754, 11.177], [7.797, 1.12, 12.269], [3.888, 0.28, 6.294], [4.923, 3.544, 5.715], [3.367, 8.743, 9.157], [9.679, 10.195, 7.57], [0.881, 2.919, 18.168], [2.431, 2.727, 21.509], [10.205, 2.719, 21.703], [3.835, 7.969, 21.999], [2.463, 0.97, 23.46], [7.715, 0.971, 23.46], [1.809, 4.047, 16.63], [6.477, 4.71, 16.488], [10.199, 6.216, 21.708], [7.709, 4.47, 23.474], [3.581, 4.82, 16.093], [6.221, 10.108, 18.269], [8.562, 2.593, 17.839], [1.432, 5.586, 17.844], [9.082, 4.466, 21.999], [2.459, 4.468, 23.469], [0.024, 0.964, 23.518], [9.009, 7.911, 19.879], [2.422, 6.213, 21.512], [3.682, 8.121, 19.864], [7.672, 6.214, 21.513], [7.991, 6.161, 19.281], [7.682, 2.73, 21.513], [10.206, 9.714, 21.7], [6.457, 4.825, 19.19], [1.295, 7.991, 18.955], [1.173, 2.718, 23.091], [7.712, 7.967, 23.464], [8.35, 8.16, 15.783], [5.27, 7.974, 23.529], [4.996, 8.204, 18.144], [10.101, 1.225, 18.322], [8.157, 2.116, 14.676], [8.93, 4.459, 19.909], [3.835, 4.47, 21.998], [6.424, 2.722, 23.096], [4.952, 9.718, 21.707], [2.185, 1.13, 15.354], [8.611, 1.017, 19.874], [3.647, 9.699, 17.759], [0.365, 4.2, 15.394], [3.301, 4.396, 19.809], [3.442, 2.708, 17.628], [0.02, 7.967, 23.524], [4.969, 4.386, 17.662], [5.275, 0.97, 23.521], [9.087, 7.965, 21.996], [5.268, 4.47, 23.527], [7.835, 9.525, 19.385], [3.841, 0.972, 21.995], [2.46, 7.967, 23.466], [6.419, 6.219, 23.099], [4.956, 2.722, 21.706], [7.5, 3.015, 19.435], [4.948, 6.222, 21.712], [2.212, 9.73, 19.27], [2.43, 9.717, 21.51], [2.53, 6.342, 19.315], [7.158, 6.603, 15.752], [5.45, 0.899, 15.915], [1.172, 9.714, 23.091], [1.387, 7.184, 15.187], [7.682, 9.717, 21.511], [2.386, 2.547, 19.441], [0.018, 4.466, 23.525], [9.092, 0.966, 21.993], [6.422, 9.719, 23.093], [3.655, 0.955, 19.759], [9.056, 9.908, 17.886], [1.168, 6.214, 23.095], [5.823, 2.509, 18.471], [4.744, 0.982, 17.705], [3.156, 9.002, 13.825], [0.221, 9.668, 15.113], [3.59, 2.581, 12.89], [4.038, 0.624, 14.072], [8.875, 3.745, 15.98], [10.113, 1.395, 16.244], [7.833, 10.507, 15.847], [5.47, 7.658, 16.272], [4.208, 6.298, 18.191], [5.793, 6.055, 14.094], [6.656, 7.756, 19.114], [3.643, 6.872, 14.724], [9.767, 1.552, 10.759], [-0.018, 7.768, 16.85], [0.176, 4.907, 11.769], [1.086, 8.506, 13.442], [4.614, 6.81, 11.363], [1.039, 0.902, 19.781], [8.589, 6.054, 17.339], [2.477, 8.036, 10.318]]}, "notes_on_the_results": {"known_limit": "Where our DFT code holds a lanthanide's 4f shell in the core, it uses pslibrary's PAW files with an added f projector. That projector was set by agreement with VASP, so a repeat in VASP isn't wholly independent. "}, "run_times": ["melt and quench of 2 cells with the learned potential PET-MAD, 64 runs (164 atoms): 2,217 to 6,336 s each on 4 vCPUs (AMD EPYC, Intel Xeon).", "r²SCAN relaxation in our DFT code, 128 runs (164 atoms): 153 to 1,060 s each on 16 vCPUs (AMD EPYC, Intel Xeon).", "HSE06 single point in our DFT code, 4 runs (164 atoms): 430 to 1,171 s each on 16 vCPUs (AMD EPYC, Intel Xeon)."]}